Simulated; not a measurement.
{"formula": "YbMoO4Cl", "space_group": "P-1", "property": "orbital make-up of the electronic states", "method": {"name": "r²SCAN, with Löwdin's projections of the states", "program": "our DFT code", "known_error": "In our tests on 61 crystals, our DFT code and VASP agreed within 0.05 eV on a centre and 1 point on a share nine times in ten, but another choice of orbitals often changes a share by 10 to 60% of itself, and typically moves a centre by 0.1 eV, or by 0.3 for an early metal's d and 0.7 for a metal's p."}, "notes": ["Our DFT code projects the states on free atoms' orbitals, made orthogonal by Löwdin's method, and our own script averages over energy, so counts and shares are approximate.", "A shell's centre is the mean energy of the middle 80% of its filled states, over all its element's atoms, and its marks are the means around their 10% and 90% points. Its count includes its share of the bonds, so a formally empty shell has one too.", "What a shell has below the lowest energy that is counted, as in the 2s bands of N, O and F, is left out, so its count can be short.", "Energies are from the valence-band top, and states are counted down to −12 eV. A shell may have gaps between its marks, so its centre is a mean and needn't be a level. Weight in a distant band can pull a mark far out, and the centre too.", "The shares of the highest filled and the lowest empty state are means over any states that are degenerate with them. Those within 0.3 eV can differ, since a flatter band nearby can outweigh that state.", "The rest of the states lies in shells that aren't named, such as most elements' outer s, or in no orbital, as between the atoms. Most metals' empty p shells aren't projected on, so their neighbours' counts and shares take in part of that weight.", "The d shell of Yb is wide enough to take in part of the neighbours' states, so its weight in the filled states can be too high.", "These states are calculated without spin–orbit coupling, which would split Yb 4f.", "The remaining notes are on the crystal's structure and ground state.", "r²SCAN binds trivalent Yb too weakly, by about 0.6 eV for each Yb atom beyond its usual error, and divalent YbCl₂ by 0.4, in our tests against measurement. It also puts Yb's filled 4f levels too high, which narrows the gap of a compound of divalent Yb or closes it.", "Beside the open 4f shell of trivalent Ce, Eu or Yb, the gap in r²SCAN usually opens at the 4f levels, and was 4 to 8 times too narrow in our tests on five oxides.", "r²SCAN can choose the wrong magnetic order, or give one to a crystal that really has none."], "caution": "The crystal's structure or ground state is in some doubt; see the notes after the results.", "structure": {"cell": {"a": 5.9, "b": 6.506, "c": 6.856, "alpha": 73.89, "beta": 77.69, "gamma": 70.92}, "sites": [["Yb", "2i", 0.2424, 0.2006, 0.3657], ["Mo", "2i", 0.3815, 0.356, 0.7643], ["O", "2i", 0.0944, 0.5201, 0.6989], ["O", "2i", 0.3608, 0.251, 0.0292], ["O", "2i", 0.4197, 0.4775, 0.3077], ["O", "2i", 0.475, 0.1312, 0.63], ["Cl", "2i", 0.0007, 0.9652, 0.2716]], "relaxed_in": "r²SCAN", "starting_structure": "a calculated one from the Materials Project"}, "values": {"filled_shells": {"Yb 5d": {"electrons_per_atom": 1.1, "centre_eV": -3.01, "lower_mark_eV": -4.9, "upper_mark_eV": -1.1}, "Yb 4f": {"electrons_per_atom": 13.1, "centre_eV": -1.55, "lower_mark_eV": -2.5, "upper_mark_eV": -0.6}, "Mo 4d": {"electrons_per_atom": 3.4, "centre_eV": -4.39, "lower_mark_eV": -5.1, "upper_mark_eV": -3.1}, "O 2p": {"electrons_per_atom": 4.7, "centre_eV": -2.7, "lower_mark_eV": -4.8, "upper_mark_eV": -0.9}, "Cl 3p": {"electrons_per_atom": 5.4, "centre_eV": -1.03, "lower_mark_eV": -2.5, "upper_mark_eV": -0.2}}, "shares_within_0.3_eV_of_the_valence_band_top_percent": {"Cl 3p": 67, "O 2p": 16, "Yb 4f": 14, "Yb 5d": 1, "the rest": 1}, "shares_within_0.3_eV_of_the_conduction_band_bottom_percent": {"Yb 4f": 89, "Cl 3p": 5, "O 2p": 4, "Mo 4d": 1, "the rest": 1}, "shares_of_the_highest_filled_state_percent": {"Cl 3p": 87, "O 2p": 9, "Yb 5d": 2, "Yb 4f": 1, "the rest": 1}, "shares_of_the_lowest_empty_state_percent": {"Yb 4f": 93, "O 2p": 3, "Cl 3p": 2, "Mo 4d": 1, "Yb 5d": 1, "the rest": 1}, "other_spins_edge_below_the_valence_band_top_eV": 0.0, "other_spins_edge_above_the_conduction_band_bottom_eV": 2.78, "top_and_bottom_have_opposite_spins": true}, "ground_state": {"method": "r²SCAN", "program": "our DFT code", "energy_above_hull_meV_per_atom": 0, "magnetic_order": "ferromagnetic", "kind_of_order_is_decided_in_this_method": false}, "notes_on_the_results": {"notes": ["The remaining notes are on the crystal's structure and ground state.", "The crystal's relaxation began in space group C2/m with 14 atoms in the primitive cell, and didn't keep that symmetry.", "Learned potentials relaxed some other structures of this formula and put them higher, and DFT didn't calculate them, so one may still be lower.", "The magnetic order is undecided, since the lowest states are too close to rank with confidence."]}, "run_times": {"this_property": ["Our DFT code, r²SCAN single point with density of states (28 atoms, 75 k-points, 405-point k-mesh for the density of states, spin-polarised): 9.9 min on 16 vCPUs (AMD EPYC)."]}}